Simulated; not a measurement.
{"formula": "BaZn2GaAl", "space_group": "I-4m2", "property": "electric field gradients and quadrupole couplings", "method": {"name": "r²SCAN", "program": "dft", "known_error": "In our tests on 74 crystals, 83 quadrupole couplings of various elements lay typically 10% from the measured ones, and within 25% four times in five, though small ones can be far off."}, "notes": ["The gradients are for atoms at rest. Vzz is the tensor's principal value of largest size. A coupling is the size of eQVzz/h, for the isotope's tabulated quadrupole moment Q (Stone, IAEA, INDC(NDS)-0833, 2021)."], "caution": "Some of these results are doubtful; see the notes after them.", "values": {"sites": {"Ba": {"Vzz_1e21_V_per_m2": 3.09, "asymmetry": 0.0, "isotope": "137Ba", "quadrupole_coupling_size_MHz": 17.6, "highest_NQR_line_MHz": 8.82}, "Zn": {"Vzz_1e21_V_per_m2": 0.58, "asymmetry": 0.59, "isotope": "67Zn", "quadrupole_coupling_size_MHz": 1.72, "highest_NQR_line_MHz": 0.488}, "Ga": {"Vzz_1e21_V_per_m2": -4.14, "asymmetry": 0.0, "isotope": "69Ga", "quadrupole_coupling_size_MHz": 17.1, "highest_NQR_line_MHz": 8.55}, "Al": {"Vzz_1e21_V_per_m2": -2.05, "asymmetry": 0.0, "Vzz_axis": "along c", "isotope": "27Al", "quadrupole_coupling_size_MHz": 7.27, "highest_NQR_line_MHz": 2.18}}}, "structure": {"cell": {"a": 4.389, "c": 11.448}, "sites": [["Ba", "2a", 0, 0, 0], ["Zn", "4e", 0, 0, 0.3803], ["Ga", "2c", 0, 0.5, 0.25], ["Al", "2d", 0, 0.5, 0.75]], "relaxed_in": "r²SCAN", "starting_structure": "a calculated one from the Alexandria database"}, "ground_state": {"method": "r²SCAN", "program": "dft", "energy_above_hull_meV_per_atom": 51, "magnetic_order": "none"}, "notes_on_the_results": {"notes": ["By Löwdin's projections, Al's p orbital along the axis of Vzz holds 0.97 electrons, and the two across it 0.74 each on average. These counts move charge from anions to cations, so they compare only between sites with like neighbours, and to about 0.03 electron. In our tests such counts followed large changes of a gradient, but not always those of about 10%.", "At Ba, Zn and Ga, a coarser mesh of k-points may change the gradient by up to a quarter, or by 0.04 × 10²¹ V/m² where it is small."]}, "run_times": {"this_property": ["r²SCAN single point with electric field gradients (5 atoms, 4,000 k-points): 16 s on 16 vCPUs (AMD EPYC).", "r²SCAN single point with electric field gradients (5 atoms, 1,600 k-points): 19 s on 4 vCPUs (AMD EPYC).", "r²SCAN single point (5 atoms, 864 k-points): 17 s on 4 vCPUs (AMD EPYC).", "Together these used 6.7 vCPU-minutes."]}}